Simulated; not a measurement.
{"formula": "Ca5P3F", "space_group": "P6_3/mcm", "property": "surface energy and band edges", "of": {"face": "(0 0 0 1)", "termination": "half a plane of Ca2F, with Ca3P3 at 1.63 Å beneath it as cut"}, "method": {"name": "r²SCAN on a slab, with HSE06 for the band edges that are marked so", "program": "dft", "known_error": "In our tests on ten faces, ionisation energies were on average 0.4 eV off in HSE06 and 0.8 in r²SCAN, and up to 1.1 and 1.7 too low (MgO), and seven faces' affinities 0.3 and 0.4 eV off on average, and up to 0.9 and 1.2; the surface energy is untested."}, "notes": ["The band edges are the crystal's own, and leave out the face's states in the gap.", "The cut leaves half of one plane on each side, and a face that ends in a whole plane can have very different values.", "The slab is bare and stoichiometric. A learned potential (PET-OMat) chose its cut and starting positions, from which r²SCAN relaxed it, with its middle held. A reconstruction may have been missed."], "caution": "Some of these results are doubtful; see the notes after them.", "values": {"surface_energy_J_per_m2": 0.67, "ionisation_energy_eV": 2.08, "electron_affinity_eV": 1.07, "ionisation_energy_hse06_eV": 2.2, "electron_affinity_hse06_eV": 0.87, "gap_at_face_eV": 0.86, "empty_surface_states_below_conduction_bottom_eV": 0.15, "tensile_surface_stress_averaged_over_directions_N_per_m": 0.3, "outer_atoms_move_out_from_slab_middle_A": {"Ca": 0.01, "F": -0.75}}, "structure": {"cell": {"a": 8.237, "c": 6.509}, "sites": [["Ca", "4d", "1/3", "2/3", 0], ["Ca", "6g", 0.2468, 0, 0.25], ["P", "6g", 0.6086, 0, 0.25], ["F", "2b", 0, 0, 0]], "relaxed_in": "r²SCAN", "starting_structure": "a calculated one from the Open Quantum Materials Database", "slab": {"atoms": 108, "thickness_A": 19.5, "surface_cell": {"a": 8.24, "b": 14.27, "gamma": 90.0}}}, "ground_state": {"method": "r²SCAN", "program": "dft", "energy_above_hull_meV_per_atom": 0, "magnetic_order": "none"}, "notes_on_the_results": {"notes": ["The lowest of the face's empty states lies only 1.22 eV under the vacuum level, and so may reach well outside the face.", "The cut breaks 10.2 Ca–P (3.02 Å) and 5.1 Ca–F (2.60 Å) bonds per nm², besides 10.2 Ca–P (3.47 Å) contacts, for the two new faces together.", "The remaining notes are on the crystal's structure and ground state.", "At its size, the gap in r²SCAN is typically 20 to 40% too narrow, by our tests, and can be under half the real one."]}, "run_times": {"this_property": ["The learned potential PET-OMat, first guess at the structure, which DFT may not use (18 atoms): 11 s on 4 vCPUs (AMD EPYC).", "The learned potential PET-OMat, screening and relaxations of candidate slabs, 3 runs (at most 128 atoms): from 3.1 min (1 face) to 12 min (12 faces) on 16 vCPUs (AMD EPYC), summing to 19 min.", "r²SCAN relaxation in a fixed cell, 7 runs (cell with vacuum): from 24 s (36 atoms, 6 k-points, 5 steps) to 3.8 min (180 atoms, 4 k-points, 6 steps) on 16 vCPUs (AMD EPYC), summing to 11 min.", "r²SCAN single point, 12 runs: from 14 s (36 atoms, 6 k-points, cell with vacuum) to 5.9 min (90 atoms, 42 k-points, cell with vacuum) on 16 vCPUs (AMD EPYC), summing to 16 min.", "r²SCAN single point, 5 runs: from 14 s (18 atoms, 30 k-points) to 29 s (36 atoms, 20 k-points) on 4 vCPUs (AMD EPYC), summing to 1.9 min.", "r²SCAN single point with band energies, 3 runs (cell with vacuum): from 1.9 min (54 atoms, 20 k-points, bands at 20 k-points) to 6.7 min (180 atoms, 4 k-points, bands at 14 k-points) on 16 vCPUs (AMD EPYC), summing to 12 min.", "r²SCAN single point with band energies, 2 runs (18 atoms, bands at 1 k-point): 9 s (4×4×4 k-mesh) and 9 s (36 k-points) on 4 vCPUs (AMD EPYC).", "HSE06 single point with band energies (18 atoms, 4×4×4 k-mesh, bands at 1 k-point): 28 s on 16 vCPUs (AMD EPYC).", "HSE06 single point, 2 runs (cell with vacuum): 57 s (36 atoms, 6 k-points) and 75 s (72 atoms, 2 k-points) on 16 vCPUs (AMD EPYC).", "Together these used 16 vCPU-hours.", "These runs were for 4 cuts of its faces together."]}}